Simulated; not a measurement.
{"material": "amorphous SiO₂/largely crystalline HfO₂ with an oxide layer of 75% V and 25% Y", "family": "dipole layers between amorphous silica and largely crystalline hafnia", "design": {"dopant": "V", "codopant": "Y", "share": 25}, "added_cations_1e14_per_cm2": {"V": 5.44, "Y": 1.81}, "method": "Learned potentials made this structure. NEP89 quenched the two films, and PET-MAD relaxed them, and then, with every mass set to 25 u, melted the middle of the stack at 5000 K, held it at 3200 K for 4.5 ps, cooled it to 1400 K in 9 ps and then to 100 K, and relaxed it. r²SCAN at 500 eV (PAW, Γ point, dipole correction) then relaxed it for up to 12 steps, towards 0.12 eV/Å. Atoms tagged 0 stayed where the potentials put them, and those tagged 2 moved as one body. The undoped stacks' and crystalline oxides' values were calculated beforehand in the DFT code, with the same PAW files. A threshold shift is the vacuum step of a blank, which is the same stack with a layer of HfO₂, less this stack's.", "check_against_measurements": "This method missed its check: for six elements, differences between mean shifts were 0.32 V off, where 0.25 was allowed and predicting no change gives 0.44. That supports a large change's direction, and not its size. The other quantities are unchecked. No measured shift was compared for V. Measured with Y alone, in other stacks: −0.14 V for 0.1 nm of its oxide, and −0.22 V for 0.7 nm (Zheng et al., IEEE Transactions on Electron Devices, 2022).", "limits": "There is no silicon channel, gate metal or fixed charge, and the layer was put at the interface by hand. The potentials have no explicit long-range electrostatics. PET-MAD's energies favour large dipoles more than r²SCAN's do, so it probably exaggerates differences between layers. The slab's free faces can set its gap. The melt's height is fixed by an assumed volume for each oxide, which the added thickness mostly repeats.", "note": "This is one small glass. Its step scatters from glass to glass by 0.6 to 1.2 V, depending on the layer, so only the mean of many is a prediction. A state's shares are as the DFT code divides it among the atoms, and another division would give other shares.", "zero_of_the_shifts": "The blank only adds HfO₂ to HfO₂, which should shift nothing, yet its vacuum step lies 0.26 ± 0.05 V from that of the stack with no layer, for an unknown cause. So the zero of these shifts is unsure by about that much, and those from the blank were mostly more negative than the measured ones.", "threshold_shift_of_all_cells_V": {"mean": -0.318, "standard_error": 0.074, "cells": 126, "mean_from_the_stack_with_no_layer": -0.05}, "left_out_of_the_mean_because": "the gap was under 0.2 eV", "r2SCAN": {"vacuum_step_hafnia_less_silica_eV": 0.438, "slab_gap_eV": 0.071, "highest_filled_state_shares": {"O": 0.95, "Si": 0.0, "Hf": 0.04, "V": 0.0, "Y": 0.0}, "lowest_empty_state_shares": {"O": 0.29, "Si": 0.02, "Hf": 0.0, "V": 0.69, "Y": 0.0}, "threshold_shift_V": -2.365, "largest_force_left_eV_per_angstrom": 0.21, "dopants": {"V": {"effective_coordination_number": 3.68, "oxygen_bond_angstrom": 1.716, "share_of_its_oxygens_on_Si": 0.35, "share_of_its_oxygens_on_Hf": 0.35}, "Y": {"effective_coordination_number": 6.48, "oxygen_bond_angstrom": 2.291, "share_of_its_oxygens_on_Si": 0.17, "share_of_its_oxygens_on_Hf": 0.58}}, "Si_O_Si_bridges": 43, "oxygens_on_one_Si": 10, "O_O_bonds": 0}, "structure_from_the_learned_potentials": {"cell_angstrom": [10.5, 10.5, 30.0], "elements": "O O O O Si O O Si Si Si O O Si O O O O Si Si O O O O O Si Si O Si O O O O O Si Si Si O Si Si Si Si O O O O O O Si O O O O O O O O O O Si Si Si O O Si O O Si O O O Si O O O O O Hf O O Hf O O O O Hf O O O O O O O Hf O Hf O Hf O O Hf O O Hf Hf Hf Hf O Hf Hf O O Hf O O Hf O O O O O O Hf Hf O Hf O O O O O Hf Hf Hf O O Hf O Hf O O Hf O O O O O V O O O O O V O Y O O O O V V V O V O Y O O O O", "tags": "10110100000110001001000101100101011111111000110110010101111011101001000121111222212212211111221112221112111221121212212121112112121222221221122211111111111111111111111111", "positions_angstrom": [[3.1, 7.461, 10.802], [8.428, 9.501, 7.483], [1.23, 2.347, 9.684], [1.529, 5.599, 13.392], [6.46, 1.243, 6.006], [9.494, 6.021, 14.983], [7.334, 5.438, 5.723], [0.918, 10.482, 6.521], [5.293, 10.36, 8.251], [8.407, 6.592, 6.182], [3.147, 2.494, 6.09], [7.259, 3.83, 11.226], [6.973, 8.047, 11.2], [2.041, 4.934, 6.06], [6.105, 4.55, 7.973], [6.341, 0.931, 7.599], [5.26, 10.373, 9.844], [0.314, 2.493, 8.333], [7.405, 8.448, 8.178], [1.979, 9.654, 10.086], [0.814, 1.424, 7.243], [8.409, 8.034, 5.351], [5.873, 8.886, 7.79], [4.564, 5.298, 10.042], [0.693, 5.272, 6.927], [5.398, 10.394, 11.467], [5.668, 1.444, 11.949], [3.574, 0.929, 6.135], [9.287, 2.164, 8.726], [5.327, 2.8, 9.798], [3.861, 0.274, 7.61], [3.99, 9.755, 11.923], [2.281, 0.068, 5.623], [0.591, 9.367, 9.313], [2.314, 7.41, 15.916], [3.097, 5.576, 13.854], [9.335, 5.551, 9.773], [0.336, 6.342, 9.564], [9.076, 1.254, 10.038], [0.848, 4.885, 12.166], [2.701, 8.935, 11.357], [7.872, 6.982, 7.674], [10.147, 10.115, 5.572], [5.003, 0.852, 5.336], [6.659, 9.448, 11.957], [0.043, 7.901, 9.758], [0.218, 3.897, 7.592], [6.464, 2.394, 10.876], [3.972, 1.863, 16.322], [9.927, 5.966, 6.156], [1.153, 6.205, 8.155], [5.58, 7.308, 11.15], [7.592, 0.254, 5.346], [1.647, 8.761, 12.581], [3.555, 4.084, 8.1], [7.503, 1.285, 10.294], [4.029, 5.644, 12.528], [1.145, 5.628, 10.756], [0.857, 2.12, 11.276], [6.264, 4.364, 6.341], [4.269, 6.405, 11.145], [9.899, 10.373, 9.81], [9.75, 4.484, 17.184], [4.898, 4.13, 9.014], [9.73, 2.042, 11.299], [6.743, 2.852, 5.892], [3.355, 4.049, 6.474], [1.368, 0.828, 12.048], [0.94, 9.397, 7.725], [4.732, 4.597, 5.786], [8.635, 9.6, 5.874], [7.59, 8.444, 9.773], [4.537, 9.61, 22.848], [4.395, 4.4, 17.218], [1.262, 0.789, 16.589], [8.32, 9.579, 18.978], [9.702, 7.838, 19.237], [7.306, 0.864, 24.608], [2.008, 9.608, 22.642], [0.766, 2.611, 24.23], [7.305, 7.866, 24.62], [3.101, 2.518, 19.101], [7.305, 4.359, 24.614], [4.862, 4.364, 24.656], [4.469, 0.942, 19.487], [4.862, 7.858, 24.659], [4.541, 2.613, 22.843], [0.354, 2.6, 18.871], [8.392, 6.123, 19.064], [8.395, 4.378, 21.033], [3.146, 4.284, 21.01], [3.344, 7.996, 16.987], [6.01, 2.611, 24.237], [9.784, 9.61, 22.851], [4.287, 4.194, 19.247], [0.648, 4.347, 20.731], [7.017, 2.667, 20.53], [4.864, 0.863, 24.659], [7.257, 6.119, 22.659], [6.009, 9.61, 24.24], [9.692, 4.837, 12.299], [3.133, 7.971, 20.907], [9.589, 0.898, 19.254], [0.76, 6.111, 24.233], [1.689, 2.598, 20.529], [1.802, 9.632, 20.426], [8.465, 7.913, 21.013], [3.422, 7.861, 23.128], [6.005, 6.112, 24.24], [8.378, 0.843, 20.967], [8.386, 2.661, 19.134], [8.67, 7.862, 23.141], [8.117, 9.506, 16.214], [7.255, 9.612, 22.655], [9.686, 4.385, 19.271], [4.539, 6.113, 22.84], [10.118, 4.365, 24.661], [6.281, 7.754, 17.484], [2.059, 7.864, 24.606], [0.309, 9.621, 18.647], [9.786, 6.114, 22.847], [1.841, 6.147, 20.493], [7.021, 9.614, 20.526], [10.348, 10.297, 14.369], [3.425, 4.362, 23.125], [5.872, 0.842, 20.93], [0.609, 0.811, 20.666], [2.012, 2.613, 22.642], [5.977, 7.806, 20.429], [2.059, 4.358, 24.599], [7.162, 6.191, 20.599], [3.427, 0.861, 23.125], [8.673, 4.363, 23.14], [10.119, 0.862, 24.659], [9.788, 2.615, 22.847], [0.764, 9.608, 24.232], [1.404, 6.124, 16.267], [8.676, 0.862, 23.137], [2.059, 0.859, 24.596], [10.415, 2.6, 15.165], [10.133, 9.726, 16.433], [2.009, 6.117, 22.646], [10.116, 7.859, 24.664], [7.261, 2.617, 22.653], [5.777, 9.968, 18.798], [1.838, 3.418, 16.767], [0.337, 2.274, 16.655], [3.126, 9.948, 18.835], [0.654, 7.958, 20.662], [3.139, 0.826, 21.043], [3.485, 4.202, 14.587], [5.416, 9.903, 16.19], [8.428, 5.216, 11.232], [2.622, 0.259, 14.293], [4.369, 7.948, 18.884], [5.906, 4.628, 20.382], [1.404, 8.74, 15.635], [3.268, 6.948, 14.666], [0.418, 6.128, 19.021], [3.431, 3.429, 16.209], [1.29, 10.268, 13.493], [6.659, 9.333, 17.146], [7.931, 6.806, 11.764], [10.127, 6.03, 16.431], [9.782, 7.69, 17.116], [3.189, 10.218, 16.387], [5.613, 2.552, 19.051], [1.407, 3.393, 12.078], [3.33, 6.004, 19.126], [9.456, 1.092, 17.197]]}, "structure_after_r2SCAN": {"cell_angstrom": [10.5, 10.5, 30.0], "elements": "O O O O Si O O Si Si Si O O Si O O O O Si Si O O O O O Si Si O Si O O O O O Si Si Si O Si Si Si Si O O O O O O Si O O O O O O O O O O Si Si Si O O Si O O Si O O O Si O O O O O Hf O O Hf O O O O Hf O O O O O O O Hf O Hf O Hf O O Hf O O Hf Hf Hf Hf O Hf Hf O O Hf O O Hf O O O O O O Hf Hf O Hf O O O O O Hf Hf Hf O O Hf O Hf O O Hf O O O O O V O O O O O V O Y O O O O V V V O V O Y O O O O", "tags": "10110100000110001001000101100101011111111000110110010101111011101001000121111222212212211111221112221112111221121212212121112112121222221221122211111111111111111111111111", "positions_angstrom": [[3.101, 7.509, 10.879], [8.428, 9.501, 7.483], [1.243, 2.419, 9.68], [1.854, 5.774, 13.318], [6.46, 1.243, 6.006], [9.95, 6.804, 15.022], [7.334, 5.438, 5.723], [0.918, 10.482, 6.521], [5.293, 10.36, 8.251], [8.407, 6.592, 6.182], [3.147, 2.494, 6.09], [7.373, 3.825, 11.284], [6.966, 8.046, 11.08], [2.041, 4.934, 6.06], [6.105, 4.55, 7.973], [6.341, 0.931, 7.599], [5.294, 10.41, 9.839], [0.314, 2.493, 8.333], [7.405, 8.448, 8.178], [2.002, 9.644, 10.096], [0.814, 1.424, 7.243], [8.409, 8.034, 5.351], [5.873, 8.886, 7.79], [4.443, 5.213, 10.108], [0.693, 5.272, 6.927], [5.421, 10.405, 11.466], [5.72, 1.445, 11.962], [3.574, 0.929, 6.135], [9.287, 2.164, 8.726], [5.421, 2.835, 9.807], [3.861, 0.274, 7.61], [4.018, 9.796, 11.923], [2.281, 0.068, 5.623], [0.618, 9.378, 9.326], [2.686, 8.045, 15.858], [3.401, 5.962, 13.86], [9.374, 5.553, 9.866], [0.386, 6.362, 9.59], [9.138, 1.274, 10.069], [1.007, 5.01, 12.232], [2.693, 8.995, 11.427], [7.872, 6.982, 7.674], [10.147, 10.115, 5.572], [5.003, 0.852, 5.336], [6.619, 9.368, 11.94], [0.059, 7.909, 9.759], [0.218, 3.897, 7.592], [6.529, 2.398, 10.904], [4.36, 2.504, 16.643], [9.927, 5.966, 6.156], [1.153, 6.205, 8.155], [5.625, 7.356, 10.592], [7.592, 0.254, 5.346], [1.714, 8.938, 12.704], [3.555, 4.084, 8.1], [7.566, 1.286, 10.341], [4.416, 6.013, 12.578], [1.221, 5.67, 10.761], [0.936, 2.184, 11.303], [6.264, 4.364, 6.341], [4.346, 6.501, 11.058], [9.944, 10.396, 9.808], [10.045, 5.297, 17.254], [4.898, 4.13, 9.014], [9.805, 2.071, 11.315], [6.743, 2.852, 5.892], [3.355, 4.049, 6.474], [1.544, 0.916, 12.02], [0.94, 9.397, 7.725], [4.732, 4.597, 5.786], [8.635, 9.6, 5.874], [7.73, 8.514, 9.751], [4.844, 10.442, 22.913], [4.678, 5.173, 17.281], [1.597, 1.471, 16.556], [8.667, 10.393, 19.05], [10.028, 8.636, 19.339], [7.613, 1.695, 24.672], [2.315, 10.44, 22.706], [1.073, 3.442, 24.295], [7.612, 8.698, 24.684], [3.419, 3.367, 19.178], [7.612, 5.19, 24.678], [5.169, 5.196, 24.721], [4.784, 1.771, 19.482], [5.169, 8.69, 24.724], [4.848, 3.444, 22.908], [0.683, 3.387, 18.897], [8.722, 6.94, 19.139], [8.705, 5.199, 21.086], [3.452, 5.128, 21.071], [3.742, 8.706, 16.866], [6.318, 3.442, 24.301], [10.091, 10.441, 22.915], [4.601, 5.032, 19.347], [0.957, 5.137, 20.791], [7.333, 3.486, 20.597], [5.171, 1.694, 24.724], [7.564, 6.95, 22.723], [6.316, 10.442, 24.304], [9.812, 5.045, 12.387], [3.455, 8.794, 20.943], [9.908, 1.706, 19.346], [1.067, 6.942, 24.297], [2.005, 3.401, 20.597], [2.146, 10.436, 20.485], [8.773, 8.738, 21.075], [3.73, 8.692, 23.192], [6.312, 6.943, 24.304], [8.684, 1.665, 21.028], [8.714, 3.46, 19.203], [8.977, 8.694, 23.206], [8.477, 10.293, 16.284], [7.562, 10.444, 22.719], [9.999, 5.192, 19.35], [4.846, 6.944, 22.904], [10.425, 5.196, 24.726], [6.643, 8.558, 17.555], [2.366, 8.695, 24.67], [0.657, 10.401, 18.69], [10.093, 6.946, 22.911], [2.168, 6.967, 20.566], [7.333, 10.44, 20.582], [10.659, 10.924, 14.447], [3.732, 5.193, 23.189], [6.17, 1.651, 20.944], [0.924, 1.611, 20.726], [2.319, 3.445, 22.706], [6.292, 8.638, 20.43], [2.366, 5.189, 24.664], [7.478, 7.025, 20.672], [3.734, 1.692, 23.19], [8.98, 5.194, 23.204], [10.426, 1.694, 24.724], [10.095, 3.446, 22.912], [1.071, 10.44, 24.296], [1.778, 6.835, 16.411], [8.983, 1.693, 23.201], [2.366, 1.69, 24.66], [10.71, 3.348, 15.243], [10.47, 10.452, 16.55], [2.316, 6.949, 22.711], [10.424, 8.69, 24.728], [7.568, 3.448, 22.717], [6.14, 10.813, 18.785], [2.174, 4.1, 16.815], [0.671, 2.964, 16.709], [3.47, 10.712, 18.839], [0.97, 8.782, 20.75], [3.463, 1.634, 21.065], [3.853, 4.658, 14.676], [5.779, 10.635, 16.157], [8.504, 5.224, 11.325], [2.942, 0.751, 14.219], [4.684, 8.752, 18.897], [6.222, 5.47, 20.451], [1.752, 9.362, 15.488], [3.488, 7.397, 14.577], [0.748, 6.935, 19.105], [3.796, 4.066, 16.372], [1.577, 10.524, 13.645], [6.994, 10.128, 17.182], [7.819, 6.763, 11.744], [10.493, 6.801, 16.516], [10.142, 8.462, 17.193], [3.558, 10.92, 16.359], [5.933, 3.398, 19.123], [1.422, 3.482, 12.12], [3.653, 6.835, 19.178], [9.8, 1.839, 17.26]]}, "run_times": ["melt and quench of 2 cells with the learned potential PET-MAD, 64 runs (170 atoms): 2,615 to 6,395 s each on 4 vCPUs (AMD EPYC, Intel Xeon).", "r²SCAN relaxation, 128 runs (170 atoms): 99 to 728 s each on 16 vCPUs (AMD EPYC, Intel Xeon).", "HSE06 single point, 4 runs (170 atoms): 606 to 1,028 s each on 16 vCPUs (AMD EPYC, Intel Xeon)."]}